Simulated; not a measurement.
{"material": "amorphous Bi₅₅Al₂₃Nb₂₂ oxide", "family": "optical oxide films and glasses", "design": {"base": "Bi", "second": "Nb", "second_percent": 22, "third": "Al", "third_percent": 23, "fourth": null, "fourth_percent": 0}, "nominal_atomic_percent": {"Al": 8.46, "Bi": 20.22, "Nb": 8.09, "O": 63.24}, "method": "One cell of this glass, which learned potentials quenched from the melt and DFT then relaxed. One cell's values scatter about the glass's. Springs kept the hot anions from pairing. So fast a quench leaves more disorder than a real glass has, and the composition may really crystallise or unmix. VASP then calculated the cells in r²SCAN+rVV10 at one k-point, without spin. A cell counts as relaxed if no force is over 0.15 eV/Å. A learned potential proposes how the ions follow a strain or a field, and directions in which it slides are pinned. That can leave one cell's modulus a fifth too high. The moduli are Voigt's averages, an upper bound. Neighbours are counted within 1.32 times the cation's usual distance to its three nearest anions, and their means are over the cations. The mean bond length averages each kind of bond's median. The formation energy is from the elements' crystals and molecules, whose runs had their own cutoff and k-meshes, with no correction. The electrons' responses are plain r²SCAN's. ε∞ and the Born charges are from our DFT code, by perturbation theory on a 3×3×3 mesh, and the ions' part of κ from its r²SCAN+rVV10 forces at one k-point. For the charges and the ions' part, our DFT code first relaxed each cell's atoms and volume again, in r²SCAN+rVV10. ε∞, the other values and any relaxed structure shown are of the cells as VASP had relaxed them. The spectrum is VASP's, of independent electrons on a 2×2×2 mesh, with the empty bands raised by HSE06's shift. Tauc's line is fitted where α is 30,000 to 200,000 per cm, and no gap is given where it ends well below the cells' lowest transitions. The index is at 633 nm, from our DFT code's ε∞, with that spectrum's dispersion.", "check_against_measurements": {"summary": "Against measurements on dense films and bulk glasses of oxides and oxynitrides, this method's mean error, and its root-mean-square error in a change, were: density 1% low and 5% (45 cases); Young's modulus 18% low and 21% (29 cases); index 1% high and 3% (34 cases); dielectric constant κ 3% low and 37% (76 cases); Tauc gap 13% low and 23% (31 cases, and 1 with no value). Over amorphous materials of all sorts, they were 1% high and 2% for 50 bond lengths, and 1% high and 13% for 53 coordination numbers. No formation energy or thermal conductivity was compared. Those cases had ε∞, the Born charges and the forces from VASP, so the index and κ with our DFT code's haven't been compared with measurements.", "properties": {"density": {"bar": "met", "least_change_taken_as_resolved": "12%"}, "Young's modulus": {"bar": "missed, with an error in a change of 21% (23% among films), against a bar of 11% and 64% for predicting no change", "least_change_taken_as_resolved": "26%"}, "refractive index": {"bar": "missed, with an error in a change of 4.1% among films, against a bar of 3.5% and 19% for predicting no change", "least_change_taken_as_resolved": "7%"}, "dielectric constant κ": {"bar": "missed, with an error in a change of 37% (45% among films), against a bar of 15% and 90% for predicting no change", "least_change_taken_as_resolved": "57%"}, "Tauc gap": {"bar": "missed, with an error in a change of 23%, against a bar of 9% and 39% for predicting no change", "least_change_taken_as_resolved": "26%"}, "mean bond length": {"bar": "missed, with an error in a change of 2.7% among films, against a bar of 2% and 22% for predicting no change", "least_change_taken_as_resolved": "4%"}, "mean coordination number": {"bar": "missed, with an error in a change of 13% (15% among films), against a bar of 10% and 69% for predicting no change", "least_change_taken_as_resolved": "17%"}}}, "atoms_in_the_cell": {"Al": 9, "Bi": 21, "Nb": 8, "O": 65}, "density_g_per_cm3": 6.701, "youngs_modulus_gpa": 64.025, "mean_coordination": 5.105, "mean_bond_length_angstrom": 2.131, "formation_energy_ev_per_atom": -2.165, "static_dielectric_constant": 27.167, "refractive_index": 2.205, "tauc_gap_ev": 3.741, "bulk_modulus_gpa": 43.739, "shear_modulus_gpa": 25.487, "electronic_dielectric_constant": 4.586, "hse06_gap_between_levels_at_gamma_ev": 3.682, "failures": [], "structure_from_the_learned_potential": {"cubic_cell_side_angstrom": 11.705, "positions_angstrom": {"Al": [[6.713, 6.476, 10.325], [3.898, 6.793, 11.609], [10.381, 7.407, 6.001], [8.515, 6.174, 7.652], [4.705, 6.973, 3.191], [7.051, 2.361, 8.254], [5.311, 0.274, 10.215], [6.01, 5.388, 7.425], [10.607, 8.691, 2.923]], "Bi": [[2.436, 10.028, 10.929], [8.801, 3.476, 5.326], [6.682, 1.804, 1.376], [4.618, 8.304, 7.62], [3.244, 5.51, 5.86], [11.58, 4.721, 7.805], [4.413, 4.001, 9.598], [11.352, 9.068, 8.971], [3.256, 0.997, 1.189], [8.881, 7.494, 0.365], [5.377, 2.3, 4.691], [1.661, 8.299, 5.402], [7.944, 11.308, 6.076], [7.128, 7.703, 4.99], [4.76, 10.335, 4.641], [11.157, 2.876, 1.617], [11.389, 5.364, 4.002], [2.649, 11.615, 7.786], [10.303, 1.29, 8.072], [5.673, 9.419, 0.632], [2.653, 4.447, 1.774]], "Nb": [[0.545, 6.731, 0.319], [7.228, 4.874, 2.597], [2.089, 2.412, 4.716], [10.946, 11.437, 0.356], [10.919, 0.555, 4.257], [1.127, 2.358, 10.265], [8.412, 10.594, 2.863], [9.357, 4.159, 10.416]], "O": [[6.381, 3.89, 1.195], [3.542, 3.669, 4.166], [6.081, 1.171, 8.993], [5.865, 5.648, 3.629], [3.511, 1.243, 5.271], [10.697, 10.653, 10.366], [1.338, 3.291, 0.358], [7.659, 6.415, 1.623], [6.705, 10.906, 2.348], [1.441, 10.065, 8.594], [9.225, 3.342, 0.326], [6.291, 10.803, 11.001], [10.736, 7.522, 4.242], [10.865, 5.688, 11.535], [11.148, 3.528, 9.774], [5.006, 1.572, 2.691], [2.308, 6.014, 11.494], [8.933, 8.731, 2.291], [11.227, 1.51, 11.444], [0.642, 1.287, 8.68], [7.605, 5.12, 6.544], [8.109, 9.644, 4.579], [2.77, 7.445, 6.958], [10.392, 5.606, 6.069], [8.737, 0.377, 4.103], [1.179, 6.167, 5.328], [0.774, 10.627, 0.857], [4.297, 5.516, 8.187], [7.272, 2.99, 3.499], [1.475, 3.404, 6.078], [1.051, 0.698, 4.593], [9.784, 5.568, 8.713], [7.059, 8.029, 11.073], [6.092, 0.183, 5.18], [1.34, 3.123, 3.034], [3.498, 10.017, 6.526], [7.881, 1.804, 6.789], [5.896, 3.654, 7.931], [0.651, 8.025, 10.59], [10.471, 3.105, 7.081], [8.299, 3.053, 9.347], [10.462, 0.233, 6.18], [5.613, 8.438, 3.552], [3.732, 10.705, 0.913], [4.167, 6.678, 1.6], [5.989, 9.264, 6.12], [10.574, 2.411, 4.25], [3.372, 6.975, 4.297], [2.228, 0.949, 10.892], [11.135, 0.873, 2.239], [10.706, 10.331, 3.556], [5.135, 5.866, 10.756], [3.92, 11.102, 9.445], [9.23, 11.122, 1.175], [5.421, 6.697, 6.298], [8.925, 5.007, 3.531], [11.454, 7.956, 1.564], [8.875, 7.703, 6.83], [2.28, 3.479, 9.335], [4.924, 1.438, 11.621], [8.155, 5.612, 10.846], [3.992, 8.447, 11.04], [6.96, 6.432, 8.59], [1.062, 5.768, 2.096], [11.671, 8.276, 6.78]]}}, "structure_relaxed_by_dft": {"cubic_cell_side_angstrom": 11.671, "positions_angstrom": {"Al": [[6.706, 6.481, 10.307], [3.898, 6.759, 11.579], [10.342, 7.387, 5.978], [8.504, 6.153, 7.647], [4.69, 6.943, 3.202], [7.014, 2.387, 8.233], [5.256, 0.298, 10.199], [5.996, 5.399, 7.4], [10.594, 8.674, 2.912]], "Bi": [[2.406, 9.974, 10.871], [8.79, 3.463, 5.335], [6.617, 1.787, 1.36], [4.601, 8.311, 7.604], [3.217, 5.486, 5.884], [11.587, 4.695, 7.735], [4.426, 3.991, 9.577], [11.288, 8.995, 8.945], [3.166, 0.962, 1.202], [8.894, 7.504, 0.355], [5.373, 2.335, 4.678], [1.675, 8.294, 5.388], [7.921, 11.253, 6.079], [7.114, 7.67, 4.977], [4.775, 10.321, 4.569], [11.144, 2.89, 1.6], [11.333, 5.35, 3.969], [2.616, 11.571, 7.736], [10.239, 1.275, 8.074], [5.656, 9.398, 0.639], [2.719, 4.405, 1.805]], "Nb": [[0.562, 6.662, 0.331], [7.219, 4.854, 2.569], [2.062, 2.412, 4.731], [10.897, 11.403, 0.339], [10.878, 0.561, 4.238], [1.133, 2.331, 10.22], [8.382, 10.573, 2.857], [9.355, 4.172, 10.388]], "O": [[6.347, 3.897, 1.163], [3.496, 3.713, 4.158], [6.018, 1.241, 9.003], [5.861, 5.629, 3.622], [3.498, 1.303, 5.325], [10.668, 10.66, 10.291], [1.404, 3.244, 0.33], [7.661, 6.399, 1.613], [6.647, 10.853, 2.4], [1.443, 9.98, 8.561], [9.187, 3.321, 0.319], [6.282, 10.849, 11.015], [10.7, 7.504, 4.231], [10.838, 5.61, 11.504], [11.133, 3.488, 9.717], [4.93, 1.582, 2.692], [2.319, 5.974, 11.45], [8.914, 8.707, 2.292], [11.206, 1.514, 11.413], [0.643, 1.256, 8.626], [7.597, 5.11, 6.526], [8.151, 9.613, 4.578], [2.741, 7.422, 6.981], [10.342, 5.575, 6.035], [8.719, 0.389, 4.081], [1.161, 6.151, 5.336], [0.737, 10.57, 0.864], [4.303, 5.563, 8.195], [7.241, 2.969, 3.446], [1.446, 3.437, 6.083], [1.041, 0.691, 4.638], [9.791, 5.571, 8.695], [7.056, 8.046, 11.026], [6.082, 0.23, 5.166], [1.364, 3.046, 2.999], [3.467, 9.968, 6.442], [7.889, 1.79, 6.815], [5.849, 3.653, 7.846], [0.652, 7.965, 10.568], [10.426, 3.086, 7.042], [8.256, 3.109, 9.308], [10.375, 0.214, 6.164], [5.605, 8.414, 3.513], [3.702, 10.631, 0.929], [4.123, 6.639, 1.618], [5.999, 9.278, 6.079], [10.574, 2.438, 4.218], [3.366, 6.99, 4.322], [2.181, 0.862, 10.843], [11.07, 0.87, 2.231], [10.707, 10.308, 3.549], [5.156, 5.835, 10.767], [3.915, 11.041, 9.398], [9.181, 11.071, 1.151], [5.421, 6.707, 6.274], [8.937, 4.961, 3.498], [11.427, 7.895, 1.57], [8.839, 7.683, 6.812], [2.311, 3.417, 9.27], [4.828, 1.467, 11.589], [8.162, 5.628, 10.81], [4.009, 8.405, 10.994], [6.956, 6.411, 8.574], [1.091, 5.72, 2.092], [11.622, 8.256, 6.768]]}}, "run_times": ["r²SCAN response to a field in our DFT code, 8 runs (98 to 103 atoms): 32 to 40 s each on one H100.", "r²SCAN+rVV10 relaxation in our DFT code, 4 runs (98 to 103 atoms): 79 to 239 s each on 8 vCPUs (AMD EPYC, Intel Xeon).", "r²SCAN+rVV10 force constants in our DFT code, along moves proposed by the learned potential PET-MAD-S 1.6, 4 runs (98 to 103 atoms): 169 to 536 s each on 8 vCPUs (AMD EPYC, Intel Xeon)."]}